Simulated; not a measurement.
{"formula": "YMg5Rh6", "space_group": "Cmmm", "property": "orbital make-up of the electronic states", "method": {"name": "r²SCAN, with Löwdin's projections of the states", "program": "our DFT code", "known_error": "In our tests on 61 crystals, our DFT code and VASP agreed within 0.05 eV on a centre and 1 point on a share nine times in ten, but another choice of orbitals often changes a share by 10 to 60% of itself, and typically moves a centre by 0.1 eV, or by 0.3 for an early metal's d and 0.7 for a metal's p."}, "notes": ["Our DFT code projects the states on free atoms' orbitals, made orthogonal by Löwdin's method, and our own script averages over energy, so counts and shares are approximate.", "A shell's centre is the mean energy of the middle 80% of its filled states, over all its element's atoms, and its marks are the means around their 10% and 90% points. Its count includes its share of the bonds, so a formally empty shell has one too.", "Energies are from the Fermi level, and states are counted down to −12 eV, or −17 for Y 4d. A shell may have gaps between its marks, so its centre is a mean and needn't be a level. Weight in a distant band can pull a mark far out, and the centre too.", "Densities of states are of both spins, and are converged to about 5%, except beside narrow peaks and in dips. Those at the Fermi level are averaged over about 0.1 eV, so beside a steep edge they take in its tail.", "The rest of the states lies in shells that aren't named, such as most elements' outer s, or in no orbital, as between the atoms. Most metals' empty p shells aren't projected on, so their neighbours' counts and shares take in part of that weight.", "The d shell of Y is wide enough to take in part of the neighbours' states, so its weight in the filled states and at the Fermi level can be too high."], "structure": {"cell": {"a": 4.447, "b": 13.326, "c": 6.322}, "sites": [["Y", "2a", 0, 0, 0], ["Mg", "2d", 0, 0, 0.5], ["Mg", "4i", 0, 0.3294, 0], ["Mg", "4j", 0, 0.3334, 0.5], ["Rh", "4l", 0, 0.5, 0.2623], ["Rh", "8n", 0, 0.1698, 0.2569]], "relaxed_in": "r²SCAN", "starting_structure": "a calculated one from the Alexandria database"}, "values": {"filled_shells": {"Y 4d": {"electrons_per_atom": 2.3, "centre_eV": -2.48, "lower_mark_eV": -4.0, "upper_mark_eV": -0.9}, "Rh 4d": {"electrons_per_atom": 8.8, "centre_eV": -1.85, "lower_mark_eV": -3.3, "upper_mark_eV": -0.7}}, "states_at_the_fermi_level_per_eV_per_atom": 0.44, "mean_states_per_eV_per_atom_in_ranges_from_the_fermi_level": {"−1.5 to 0 eV": 1.36, "−0.3 to 0 eV": 0.48, "0 to 0.3 eV": 0.41, "0 to 1.5 eV": 0.27}, "shares_at_the_fermi_level_percent": {"Rh 4d": 63, "Y 4d": 5, "the rest": 33}, "states_at_the_fermi_level_per_eV_per_atom_of_its_element": {"Y 4d": 0.24, "Rh 4d": 0.55}}, "ground_state": {"method": "r²SCAN", "program": "our DFT code", "energy_above_hull_meV_per_atom": 1, "magnetic_order": "none"}, "notes_on_the_results": {"notes": ["Within 1.5 eV of the Fermi level the density of states, per eV and atom and averaged over about 0.1 eV, is highest (2.03) at −1.10 eV. Within 1.5 eV of the Fermi level it is lowest (0.17) at +1.15 eV."]}, "run_times": {"this_property": ["Our DFT code, r²SCAN single point with density of states (12 atoms, 486 k-points, 2,816-point k-mesh for the density of states): 48 s on 16 vCPUs (AMD EPYC)."]}}